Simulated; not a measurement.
{"formula": "MgV2O2F6", "space_group": "P1", "property": "orbital make-up of the electronic states", "method": {"name": "r²SCAN+U (U = 1 eV on V), with Löwdin's projections of the states", "program": "our DFT code", "known_error": "In our tests on eleven compounds of Cr to Ni, VASP's U, which acts on other orbitals than our DFT code's, gave the d states 1 to 9 points more of the valence edge, in one made the lowest empty state another band's, and moved the d states' centre up by up to 0.4 eV and the anion's p down by up to 0.6 in the five where those were compared, while another choice of orbitals often changes a share by 10 to 60% of itself."}, "notes": ["Our DFT code projects the states on free atoms' orbitals, made orthogonal by Löwdin's method, and our own script averages over energy, so counts and shares are approximate.", "A shell's centre is the mean energy of the middle 80% of its filled states, over all its element's atoms, and its marks are the means around their 10% and 90% points. Its count includes its share of the bonds, so a formally empty shell has one too.", "What a shell has below the lowest energy that is counted, as in the 2s bands of N, O and F, is left out, so its count can be short.", "Energies are from the valence-band top, and states are counted down to −12 eV. A shell may have gaps between its marks, so its centre is a mean and needn't be a level. Weight in a distant band can pull a mark far out, and the centre too.", "The U lowers the filled states of the shell that it acts on and raises the empty ones, so these figures depend on its size.", "The shares of the highest filled and the lowest empty state are means over any states that are degenerate with them. Those within 0.3 eV can differ, since a flatter band nearby can outweigh that state.", "The rest of the states lies in shells that aren't named, such as most elements' outer s, or in no orbital, as between the atoms. Most metals' empty p shells aren't projected on, so their neighbours' counts and shares take in part of that weight.", "The remaining notes are on the crystal's structure and ground state.", "In our tests on five chlorides and bromides, the gap in r²SCAN with a U was up to 1.5 eV too narrow. We have tested no fluoride, whose gap may be several eV too narrow.", "r²SCAN+U can choose the wrong magnetic order, or give one to a crystal that really has none.", "A U can give moments to a compound with one d electron that really has none, as it does the metal SrVO₃, and VO₂, whose ions really pair."], "caution": "The crystal's structure or ground state is in some doubt; see the notes after the results.", "values": {"filled_shells": {"V 3d": {"electrons_per_atom": 2.9, "centre_eV": -3.63, "lower_mark_eV": -6.1, "upper_mark_eV": -0.1}, "O 2p": {"electrons_per_atom": 4.7, "centre_eV": -3.85, "lower_mark_eV": -5.7, "upper_mark_eV": -2.3}, "F 2p": {"electrons_per_atom": 5.7, "centre_eV": -4.34, "lower_mark_eV": -6.0, "upper_mark_eV": -3.0}}, "shares_within_0.3_eV_of_the_valence_band_top_percent": {"V 3d": 79, "F 2p": 17, "O 2p": 3, "the rest": 2}, "shares_within_0.3_eV_of_the_conduction_band_bottom_percent": {"V 3d": 80, "O 2p": 15, "F 2p": 4, "the rest": 2}, "shares_of_the_highest_filled_state_percent": {"V 3d": 77, "F 2p": 18, "O 2p": 3, "the rest": 2}, "shares_of_the_lowest_empty_state_percent": {"V 3d": 82, "O 2p": 14, "F 2p": 3, "the rest": 1}, "other_spins_edge_below_the_valence_band_top_eV": 2.12, "other_spins_edge_above_the_conduction_band_bottom_eV": 0.86, "top_and_bottom_have_opposite_spins": false}, "structure": {"cell": {"a": 5.209, "b": 5.329, "c": 5.935, "alpha": 64.81, "beta": 88.24, "gamma": 87.64}, "sites": [["Mg", "1a", 0, 0, 0], ["V", "1a", 0.3053, 0.0423, 0.4454], ["V", "1a", 0.7889, 0.498, 0.435], ["O", "1a", 0.5473, 0.2232, 0.4561], ["O", "1a", 1.043, 0.3281, 0.3895], ["F", "1a", -0.0245, 0.8328, 0.3881], ["F", "1a", 0.1847, 0.8766, 0.7798], ["F", "1a", 0.3009, 0.1269, 0.1005], ["F", "1a", 0.4818, 0.6966, 0.5032], ["F", "1a", 0.7285, 0.731, 0.0929], ["F", "1a", 0.8267, 0.3346, 0.7902]], "relaxed_in": "r²SCAN+U (U = 1 eV on V)", "starting_structure": "a calculated one from the Materials Project"}, "ground_state": {"method": "r²SCAN+U", "program": "our DFT code", "energy_above_hull_meV_per_atom": 73, "magnetic_order": "ferromagnetic", "kind_of_order_is_decided_in_this_method": false}, "notes_on_the_results": {"notes": ["The remaining notes are on the crystal's structure and ground state.", "The crystal's relaxation moved far from the starting structure.", "Another structure of this formula, one from the Materials Project in space group P1 too but with its atoms arranged differently, lies 11 meV per atom below the crystal.", "The magnetic order is undecided, since the lowest states are too close to rank with confidence.", "The electrons with a U may settle in several states, and this is the lowest that a search found in this cell."]}, "run_times": {"this_property": ["Our DFT code, r²SCAN+U single point with density of states (11 atoms, 5×5×5 k-mesh, 1,452-point k-mesh for the density of states, spin-polarised): 69 s on 16 vCPUs (AMD EPYC)."]}}